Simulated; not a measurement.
{"formula": "KLiAl2Cl8", "space_group": "R-3", "property": "Bader charges", "method": {"name": "r²SCAN+rVV10, with Bader's analysis of the density", "program": "our DFT code", "known_error": "In our tests on over 100 crystals, our DFT code's and VASP's mean charges of an element differed by 0.01 e in the median, and by about 0.3 e at most, in perchlorates, where our DFT code's match a calculation with all the electrons."}, "notes": ["A Bader charge is not an oxidation state: in a salt it's usually smaller, and in an alloy it also counts how the atoms share the space.", "Our own script averages the atoms' charges, and gives any maximum of the density on a bond between two like atoms of a non-metal or metalloid to those atoms.", "The remaining notes are on the crystal's structure and ground state.", "The gap of a halide in r²SCAN+rVV10 is typically 25 to 35% too narrow, by our tests."], "structure": {"cell": {"a": 6.192, "c": 26.499}, "sites": [["K", "3a", 0, 0, 0], ["Li", "3b", 0, 0, 0.5], ["Al", "6c", 0, 0, 0.2481], ["Cl", "6c", 0, 0, 0.329], ["Cl", "18f", -0.0049, 0.3286, 0.224]], "relaxed_in": "r²SCAN+rVV10", "starting_structure": "a calculated one from the Alexandria database"}, "values": {"mean_charges_e": {"K": 0.9, "Li": 0.92, "Al": 2.46, "Cl": -0.84}, "mean_basin_volumes_Å3": {"K": 23.4, "Li": 3.8, "Al": 4.5, "Cl": 32.1}}, "ground_state": {"method": "r²SCAN+rVV10", "program": "our DFT code", "energy_above_hull_meV_per_atom": 6, "magnetic_order": "none"}, "run_times": {"this_property": ["Our DFT code, r²SCAN+rVV10 single point with Bader charges (12 atoms, 196 k-points): 10 s on 16 vCPUs (Intel Xeon)."]}}